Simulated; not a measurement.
{"formula": "Cs2Ti(IO3)6", "space_group": "R-3", "property": "Bader charges", "method": {"name": "r²SCAN, with Bader's analysis of the density", "program": "our DFT code", "known_error": "In our tests on over 100 crystals, our DFT code's and VASP's mean charges of an element differed by 0.01 e in the median, and by about 0.3 e at most, in perchlorates, where our DFT code's match a calculation with all the electrons."}, "notes": ["A Bader charge is not an oxidation state: in a salt it's usually smaller, and in an alloy it also counts how the atoms share the space.", "Our own script averages the atoms' charges, and gives any maximum of the density on a bond between two like atoms of a non-metal or metalloid to those atoms.", "The values leave out spin–orbit coupling.", "The remaining notes are on the crystal's structure and ground state.", "In a wide-gap oxide of Ti, V, Nb, Ta, Mo or W, the gap in r²SCAN is typically 0 to 15% below the measured edge of absorption, by our tests."], "values": {"mean_charges_e": {"Cs": 0.91, "Ti": 2.41, "I": 2.71, "O": -1.14}, "mean_basin_volumes_Å3": {"Cs": 33.1, "Ti": 6.9, "I": 17.2, "O": 16.0}}, "structure": {"cell": {"a": 11.715, "c": 11.699}, "sites": [["Cs", "6c", 0, 0, 0.3364], ["Ti", "3a", 0, 0, 0], ["I", "18f", 0.0244, 0.4061, 0.7741], ["O", "18f", 0.0359, 0.5736, 0.3623], ["O", "18f", 0.0468, 0.1492, 0.1016], ["O", "18f", 0.0554, 0.535, 0.1311]], "relaxed_in": "r²SCAN", "starting_structure": "a measured one from the Crystallography Open Database"}, "ground_state": {"method": "r²SCAN", "program": "our DFT code", "energy_above_hull_meV_per_atom": 0, "magnetic_order": "none"}, "run_times": {"this_property": ["Our DFT code, r²SCAN single point with Bader charges (27 atoms, 100 k-points): 18 s on 16 vCPUs (AMD EPYC)."]}}